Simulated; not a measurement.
{"formula": "HgCr2S4", "space_group": "Fd-3m", "property": "the optical frequencies, with the atoms that move in each", "method": {"name": "lattice dynamics at Γ, starting from the crystal as relaxed in r²SCAN0", "program": "our DFT code", "run_in": "r²SCAN0", "as_run": ["Our DFT code calculated the vibrations at Γ from displacements in r²SCAN0, for the relaxed crystal, in its magnetic order. The force constants come from a coarser k-mesh than usual, on which soft polar vibrations come out too soft."], "in_general": "The harmonic frequencies at the zone centre of the primitive cell are calculated in the ground state's own method and magnetic order, for a metal or an insulator. They leave out the longitudinal shift, anharmonicity and the rest of the zone, so they can't show that a crystal is stable. Against 15 or more crystals' measurements, r²SCAN's and HSE06's highest frequency was typically 2 or 3% off, more if soft. Our DFT code gives the force constants, or VASP the forces on displaced atoms, from which our own scripts take them. The scripts impose the crystal's symmetry and the acoustic sum rule, and find the modes."}, "notes": ["Our DFT code calculated the vibrations at Γ from displacements in r²SCAN0, for the relaxed crystal, in its magnetic order. The force constants come from a coarser k-mesh than usual, on which soft polar vibrations come out too soft."], "values": {"lowest_optical_vibration_at_Γ_in_cm⁻¹": 67, "highest_vibration_at_Γ_without_the_longitudinal_shift_in_cm⁻¹": 400}, "structure": {"origin_choice": 2, "cell": {"a": 10.275}, "sites": [["Hg", "8a", 0.125, 0.125, 0.125], ["Cr", "16d", 0.5, 0.5, 0.5], ["S", "32e", 0.2653, 0.2653, 0.2653]], "relaxed_in": "r²SCAN0", "starting_structure": "a calculated one from the Materials Project"}, "notes_on_the_results": {"notes": ["Optical vibrations at Γ in cm⁻¹, each with the element that has the largest share of its kinetic energy: 67 (×3, 97% Hg), 77 (×3, 47% Hg), 137 (×3, 54% Cr), 215 (×2, 76% Cr), 244 (×3, 60% Cr), 245 (×3, 100% S), 264 (×2, 100% S), 279 (×3, 99% S), 305 (×2, 76% S), 312 (×3, 54% S), 315 (86% Cr), 333 (×3, 51% Cr), 344 (×3, 98% S), 379 (×3, 61% S), 392 (86% S), 400 (100% S). In a polar crystal these are the transverse frequencies.", "Each element's frequency in cm⁻¹, if one of its atoms moved in every primitive cell, all in step, with the other atoms held, as a root mean square over sites and directions: Hg 84, Cr 264 and S 292. The root mean square of all the frequencies at Γ, with the three acoustic ones as zero, is 264 cm⁻¹."]}, "run_times": {"this_calculation": ["Our DFT code, r²SCAN0 finite-difference Γ-point phonons with their ground state (14 atoms, 16 k-points, spin-polarised): 2.6 min on 32 vCPUs (AMD EPYC)."]}}